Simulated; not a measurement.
{"formula": "Er5Mg24", "space_group": "I-43m", "property": "orbital make-up of the electronic states", "method": {"name": "r²SCAN, with Löwdin's projections of the states", "program": "our DFT code", "known_error": "In our tests on 61 crystals, our DFT code and VASP agreed within 0.05 eV on a centre and 1 point on a share nine times in ten, but another choice of orbitals often changes a share by 10 to 60% of itself, and typically moves a centre by 0.1 eV, or by 0.3 for an early metal's d and 0.7 for a metal's p."}, "notes": ["Our DFT code projects the states on free atoms' orbitals, made orthogonal by Löwdin's method, and our own script averages over energy, so counts and shares are approximate.", "A shell's centre is the mean energy of the middle 80% of its filled states, over all its element's atoms, and its marks are the means around their 10% and 90% points. Its count includes its share of the bonds, so a formally empty shell has one too.", "Energies are from the Fermi level, and states are counted down to −17 eV. A shell may have gaps between its marks, so its centre is a mean and needn't be a level. Weight in a distant band can pull a mark far out, and the centre too.", "Densities of states are of both spins, and are converged to about 5%, except beside narrow peaks and in dips. Those at the Fermi level are averaged over about 0.1 eV, so beside a steep edge they take in its tail.", "The d shell of Er is wide enough to take in part of the neighbours' states, so its weight in the filled states and at the Fermi level can be too high.", "The remaining notes are on the crystal's structure and ground state.", "Er is calculated as trivalent, with its 4f electrons held in the core, so their moment and levels are left out. Its PAW file is pslibrary's, regenerated with an added f projector that was set by agreement with VASP."], "caution": "Some of these results are doubtful; see the notes after them.", "structure": {"cell": {"a": 11.189}, "sites": [["Er", "2a", 0, 0, 0], ["Er", "8c", 0.1864, 0.1864, 0.1864], ["Mg", "24g", 0.0902, 0.0902, 0.7189], ["Mg", "24g", 0.1436, 0.1436, 0.467]], "relaxed_in": "r²SCAN", "starting_structure": "a calculated one from the Materials Project"}, "values": {"filled_shells": {"Er 5d": {"electrons_per_atom": 2.7, "centre_eV": -1.28, "lower_mark_eV": -3.3, "upper_mark_eV": -0.2}}, "states_at_the_fermi_level_per_eV_per_atom": 0.6, "mean_states_per_eV_per_atom_in_ranges_from_the_fermi_level": {"−1.5 to 0 eV": 0.54, "−0.3 to 0 eV": 0.57, "0 to 0.3 eV": 0.62, "0 to 1.5 eV": 0.6}, "shares_at_the_fermi_level_percent": {"Er 5d": 47, "the rest": 53}, "states_at_the_fermi_level_per_eV_per_atom_of_its_element": {"Er 5d": 1.66}}, "ground_state": {"method": "r²SCAN", "program": "our DFT code", "energy_above_hull_meV_per_atom": 0, "magnetic_order_without_4f_moments": "none"}, "notes_on_the_results": {"notes": ["Within 1.5 eV of the Fermi level the density of states, per eV and atom and averaged over about 0.1 eV, is highest (0.92) at +1.30 eV. Within 1.5 eV of the Fermi level it is lowest (0.29) at +0.80 eV.", "The rest of the states lies in shells that aren't named, such as most elements' outer s, or in no orbital, as between the atoms. At the Fermi level it is so large that the named shells are a poor description. Most metals' empty p shells aren't projected on, so their neighbours' counts and shares take in part of that weight."]}, "run_times": {"this_property": ["Our DFT code, r²SCAN single point with density of states (29 atoms, 5×5×5 k-mesh, 9×9×9 k-mesh for the density of states): 88 s on 16 vCPUs (Intel Xeon)."]}}